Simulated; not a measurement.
{"material": "amorphous SiO₂/largely crystalline HfO₂ with an oxide layer of 75% P and 25% Dy", "family": "dipole layers between amorphous silica and largely crystalline hafnia", "design": {"dopant": "Dy", "codopant": "P", "share": 75}, "added_cations_1e14_per_cm2": {"Dy": 1.81, "P": 5.44}, "method": "Learned potentials made this structure. NEP89 quenched the two films, and PET-MAD relaxed them, and then, with every mass set to 25 u, melted the middle of the stack at 5000 K, held it at 3200 K for 4.5 ps, cooled it to 1400 K in 9 ps and then to 100 K, and relaxed it. r²SCAN in our DFT code at 500 eV (PAW, Γ point, dipole correction) then relaxed it for up to 12 steps, towards 0.12 eV/Å. Atoms tagged 0 stayed where the potentials put them, and those tagged 2 moved as one body. The undoped stacks' and crystalline oxides' values were calculated beforehand in our DFT code, with the same PAW files. A threshold shift is the vacuum step of a blank, which is the same stack with a layer of HfO₂, less this stack's. The learned potential is poor for open 4f shells, so it melted Y in place of Dy, and only the DFT relaxation tells the two apart. There Dy is trivalent, with its 4f electrons held in the core, so their levels are left out of the gap. In trials with P alone, no chain of bonds joined the silica to the hafnia in 3 of 16 cells. The shift of such a cell is that of two separate faces with the oxide between them, and not of a bonded gate stack.", "check_against_measurements": "This method missed its check: for six elements, differences between mean shifts were 0.32 V off, where 0.25 was allowed and predicting no change gives 0.44. That supports a large change's direction, and not its size. The other quantities are unchecked. Measured with Dy alone, in other stacks: about −0.25 V from a 1 nm cap, of which an unknown share reached the interface (Van Elshocht et al., Journal of Vacuum Science and Technology B 27, 209, 2009). No measured shift was compared for P.", "limits": "There is no silicon channel, gate metal or fixed charge, and the layer was put at the interface by hand. The potentials have no explicit long-range electrostatics. PET-MAD's energies favour large dipoles more than r²SCAN's do, so it probably exaggerates differences between layers. The slab's free faces can set its gap. The melt's height is fixed by an assumed volume for each oxide, which the added thickness mostly repeats.", "note": "This is one small glass. Its step scatters from glass to glass by 0.6 to 1.2 V, depending on the layer, so only the mean of many is a prediction. A state's shares are as our DFT code divides it among the atoms, and another division would give other shares.", "caution": "Some of these results are doubtful; see the notes after them.", "zero_of_the_shifts": "The blank only adds HfO₂ to HfO₂, which should shift nothing, yet its vacuum step lies 0.26 ± 0.05 V from that of the stack with no layer, for an unknown cause. So the zero of these shifts is unsure by about that much, and those from the blank were mostly more negative than the measured ones.", "threshold_shift_of_all_cells_V": {"mean": -0.463, "standard_error": 0.103, "cells": 126, "mean_from_the_stack_with_no_layer": -0.189}, "r2SCAN": {"vacuum_step_hafnia_less_silica_eV": -0.033, "slab_gap_eV": 3.513, "highest_filled_state_shares": {"Si": 0.0, "O": 0.94, "Hf": 0.02, "P": 0.04, "Dy": 0.0}, "lowest_empty_state_shares": {"Si": 0.3, "O": 0.7, "Hf": 0.0, "P": 0.0, "Dy": 0.0}, "threshold_shift_V": -1.233, "largest_force_left_eV_per_angstrom": 0.098, "dopants": {"Dy": {"effective_coordination_number": 6.43, "oxygen_bond_angstrom": 2.344, "share_of_its_oxygens_on_Si": 0.0, "share_of_its_oxygens_on_Hf": 0.64}, "P": {"effective_coordination_number": 3.91, "oxygen_bond_angstrom": 1.536, "share_of_its_oxygens_on_Si": 0.26, "share_of_its_oxygens_on_Hf": 0.43}}, "Si_O_Si_bridges": 45, "oxygens_on_one_Si": 6, "O_O_bonds": 0}, "structure_from_the_learned_potentials": {"cell_angstrom": [10.5, 10.5, 30.0], "elements": "Si O Si O O O O O O Si O O Si O O O Si O O O Si O O O Si O O O O O Si O Si Si Si Si Si Si O O O O O Si Si O O O Si O O Si O Si Si O O Si O Si O O O O Si O O O O O Si O O O O Hf O O O O Hf O O Hf O Hf Hf O O O O O Hf O Hf O Hf O Hf Hf Hf O Hf O Hf O Hf O Hf O O Hf O O Hf O Hf O O O O O O Hf Hf Hf Hf O O O O Hf O O O O O O O O O Hf O O O P P P Dy O O O O O O O O O O O P Dy O P O O P O O O", "tags": "11010110011110111000000011111010111100011100100100101001100110111001000112222112122212121111211211121212221122211211221112111221122222221111221211111111111111111111111111", "positions_angstrom": [[0.355, 3.265, 10.933], [9.49, 3.643, 10.154], [9.562, 9.841, 6.463], [10.284, 6.917, 11.516], [8.583, 8.67, 5.855], [0.61, 4.438, 12.042], [0.438, 1.76, 11.573], [3.155, 3.699, 8.018], [9.185, 4.072, 5.758], [4.19, 3.787, 13.664], [2.133, 0.039, 10.131], [0.217, 9.617, 11.658], [7.23, 8.337, 9.676], [2.905, 9.26, 7.75], [3.678, 8.38, 10.065], [6.917, 3.76, 10.644], [2.422, 9.108, 9.341], [1.441, 1.63, 7.453], [7.373, 2.01, 5.937], [2.531, 6.176, 7.468], [7.741, 3.559, 6.389], [5.068, 5.57, 7.747], [2.299, 7.861, 5.527], [6.284, 1.317, 8.209], [1.262, 0.357, 11.483], [1.486, 3.161, 9.785], [8.766, 8.414, 10.215], [4.787, 3.747, 12.155], [6.604, 1.998, 12.839], [8.574, 0.166, 7.48], [5.86, 1.73, 14.259], [7.752, 3.458, 8.044], [4.54, 7.076, 10.529], [8.055, 3.146, 9.625], [5.957, 2.81, 11.556], [6.536, 0.85, 9.729], [7.122, 0.737, 6.952], [2.515, 6.272, 5.85], [0.587, 4.054, 7.473], [2.378, 0.432, 12.723], [5.403, 1.594, 10.626], [3.773, 5.782, 9.847], [2.121, 0.061, 5.549], [1.067, 1.28, 5.884], [0.561, 5.99, 12.571], [4.037, 5.784, 5.373], [10.129, 0.573, 5.55], [1.008, 8.286, 9.585], [3.575, 5.255, 8.302], [0.416, 9.106, 6.974], [7.58, 2.12, 17.448], [7.108, 8.424, 6.554], [2.027, 6.64, 12.682], [5.492, 5.781, 6.187], [1.964, 9.177, 6.424], [6.55, 9.778, 9.974], [4.46, 0.8, 14.058], [1.657, 3.068, 8.19], [7.347, 8.009, 8.113], [3.488, 6.678, 13.341], [6.14, 7.263, 10.237], [6.373, 9.893, 6.394], [4.514, 6.966, 12.149], [8.622, 5.164, 15.435], [10.313, 8.322, 10.717], [0.985, 2.749, 5.175], [1.237, 5.369, 5.302], [7.988, 1.551, 10.011], [6.233, 7.219, 5.921], [6.572, 4.59, 5.861], [0.334, 4.105, 5.873], [9.518, 7.507, 16.022], [0.01, 9.129, 17.976], [2.335, 8.116, 23.004], [0.572, 3.183, 24.819], [4.084, 7.003, 23.291], [5.83, 5.596, 22.805], [3.63, 3.438, 17.248], [0.646, 9.448, 20.645], [7.588, 0.376, 24.756], [5.619, 0.058, 20.641], [4.08, 3.187, 24.817], [0.579, 0.374, 24.762], [4.078, 1.752, 23.292], [5.5, 5.588, 16.336], [0.584, 7.0, 23.297], [0.584, 2.76, 19.623], [7.576, 3.186, 24.815], [7.609, 1.389, 20.994], [0.639, 1.488, 21.24], [9.911, 1.177, 18.978], [0.694, 6.826, 21.144], [9.327, 4.335, 24.392], [5.269, 9.329, 18.896], [5.888, 5.602, 20.666], [2.323, 0.339, 22.807], [9.374, 0.157, 20.57], [1.973, 6.252, 18.888], [7.164, 2.913, 19.473], [2.326, 4.335, 24.392], [2.403, 0.025, 20.779], [5.828, 2.867, 22.997], [0.816, 7.884, 19.322], [4.077, 5.626, 24.759], [0.574, 1.749, 23.29], [4.091, 8.435, 24.819], [9.192, 5.447, 20.632], [2.172, 1.286, 19.122], [5.829, 4.336, 24.386], [7.584, 8.435, 24.817], [5.835, 8.119, 22.996], [2.186, 4.755, 17.449], [7.523, 4.272, 20.942], [9.327, 5.595, 22.812], [2.222, 5.43, 20.765], [4.038, 9.476, 21.136], [9.337, 9.588, 24.388], [9.338, 8.117, 23.004], [2.532, 3.836, 19.544], [0.849, 3.203, 17.591], [5.747, 1.39, 19.123], [0.589, 8.432, 24.825], [3.713, 5.24, 14.033], [3.98, 2.416, 18.894], [8.574, 8.404, 17.911], [7.58, 1.751, 23.286], [5.837, 9.585, 24.387], [9.245, 3.75, 19.228], [7.219, 4.676, 18.044], [5.832, 0.343, 22.805], [7.575, 5.628, 24.764], [7.584, 7.002, 23.292], [4.081, 0.376, 24.761], [2.325, 2.863, 23.007], [9.333, 0.342, 22.801], [2.321, 5.591, 22.809], [4.03, 6.323, 21.18], [2.686, 9.116, 18.828], [9.562, 6.865, 19.086], [5.429, 6.235, 18.818], [0.578, 5.624, 24.769], [2.336, 9.585, 24.393], [5.316, 3.749, 19.837], [9.326, 2.87, 22.999], [0.331, 5.354, 16.389], [4.031, 9.442, 18.052], [3.016, 7.847, 15.949], [6.273, 5.865, 17.552], [9.22, 3.705, 16.968], [10.402, 6.178, 14.035], [0.456, 4.32, 20.965], [7.203, 7.11, 17.432], [2.115, 0.962, 15.175], [5.25, 3.156, 14.706], [8.163, 9.377, 19.697], [9.364, 1.496, 15.941], [1.921, 8.853, 16.054], [7.558, 6.748, 21.148], [2.907, 2.73, 13.619], [3.626, 7.835, 14.493], [9.796, 6.13, 15.495], [1.264, 0.294, 17.192], [2.714, 6.418, 16.294], [7.998, 1.03, 16.438], [7.949, 10.104, 16.913], [6.895, 1.067, 15.282], [2.928, 1.2, 13.965], [3.782, 0.314, 17.432], [4.203, 8.358, 16.895], [4.051, 1.487, 21.056]]}, "structure_after_r2SCAN": {"cell_angstrom": [10.5, 10.5, 30.0], "elements": "Si O Si O O O O O O Si O O Si O O O Si O O O Si O O O Si O O O O O Si O Si Si Si Si Si Si O O O O O Si Si O O O Si O O Si O Si Si O O Si O Si O O O O Si O O O O O Si O O O O Hf O O O O Hf O O Hf O Hf Hf O O O O O Hf O Hf O Hf O Hf Hf Hf O Hf O Hf O Hf O Hf O O Hf O O Hf O Hf O O O O O O Hf Hf Hf Hf O O O O Hf O O O O O O O O O Hf O O O P P P Dy O O O O O O O O O O O P Dy O P O O P O O O", "tags": "11010110011110111000000011111010111100011100100100101001100110111001000112222112122212121111211211121212221122211211221112111221122222221111221211111111111111111111111111", "positions_angstrom": [[0.317, 3.163, 10.908], [9.457, 3.581, 10.14], [9.562, 9.841, 6.463], [10.201, 6.762, 11.401], [8.583, 8.67, 5.855], [0.588, 4.311, 12.017], [0.361, 1.647, 11.507], [3.155, 3.699, 8.018], [9.185, 4.072, 5.758], [4.049, 3.623, 13.604], [2.036, -0.032, 10.077], [0.15, 9.484, 11.607], [7.188, 8.296, 9.678], [2.905, 9.26, 7.75], [3.63, 8.332, 10.067], [6.85, 3.699, 10.626], [2.376, 9.043, 9.326], [1.441, 1.63, 7.453], [7.373, 2.01, 5.937], [2.531, 6.176, 7.468], [7.741, 3.559, 6.389], [5.068, 5.57, 7.747], [2.299, 7.861, 5.527], [6.284, 1.317, 8.209], [1.167, 0.239, 11.437], [1.463, 3.104, 9.774], [8.718, 8.345, 10.199], [4.671, 3.644, 12.1], [6.503, 1.89, 12.769], [8.574, 0.166, 7.48], [5.72, 1.555, 14.155], [7.752, 3.458, 8.044], [4.496, 7.034, 10.536], [8.014, 3.105, 9.629], [5.867, 2.744, 11.516], [6.502, 0.81, 9.721], [7.122, 0.737, 6.952], [2.515, 6.272, 5.85], [0.587, 4.054, 7.473], [2.264, 0.26, 12.666], [5.33, 1.542, 10.559], [3.742, 5.745, 9.842], [2.121, 0.061, 5.549], [1.067, 1.28, 5.884], [0.48, 5.869, 12.488], [4.037, 5.784, 5.373], [10.129, 0.573, 5.55], [0.974, 8.184, 9.534], [3.575, 5.255, 8.302], [0.416, 9.106, 6.974], [7.345, 1.788, 17.298], [7.108, 8.424, 6.554], [1.925, 6.574, 12.554], [5.492, 5.781, 6.187], [1.964, 9.177, 6.424], [6.517, 9.741, 9.957], [4.327, 0.627, 13.964], [1.657, 3.068, 8.19], [7.347, 8.009, 8.113], [3.364, 6.519, 13.262], [6.087, 7.23, 10.221], [6.373, 9.893, 6.394], [4.454, 6.85, 12.138], [8.433, 4.857, 15.167], [10.267, 8.196, 10.665], [0.985, 2.749, 5.175], [1.237, 5.369, 5.302], [7.952, 1.507, 10.008], [6.233, 7.219, 5.921], [6.572, 4.59, 5.861], [0.334, 4.105, 5.873], [9.231, 7.212, 15.857], [-0.246, 8.789, 17.805], [2.027, 7.75, 22.848], [0.264, 2.816, 24.663], [3.776, 6.636, 23.134], [5.521, 5.23, 22.649], [3.331, 3.122, 17.083], [0.346, 9.12, 20.487], [7.28, 0.01, 24.6], [5.323, -0.24, 20.492], [3.772, 2.82, 24.661], [0.27, 0.007, 24.606], [3.77, 1.385, 23.136], [5.185, 5.304, 16.183], [0.276, 6.633, 23.141], [0.29, 2.44, 19.459], [7.268, 2.819, 24.659], [7.307, 1.044, 20.834], [0.331, 1.158, 21.076], [9.63, 0.842, 18.814], [0.388, 6.486, 20.987], [9.018, 3.969, 24.236], [4.996, 9.024, 18.777], [5.589, 5.264, 20.512], [2.014, -0.027, 22.651], [9.087, -0.172, 20.412], [1.698, 5.949, 18.737], [6.885, 2.583, 19.307], [2.018, 3.968, 24.236], [2.101, -0.298, 20.622], [5.52, 2.501, 22.841], [0.519, 7.559, 19.178], [3.768, 5.26, 24.602], [0.266, 1.383, 23.134], [3.782, 8.068, 24.663], [8.902, 5.112, 20.471], [1.867, 0.982, 18.957], [5.521, 3.97, 24.23], [7.275, 8.069, 24.661], [5.526, 7.753, 22.839], [1.914, 4.455, 17.304], [7.235, 3.933, 20.771], [9.019, 5.229, 22.655], [1.922, 5.104, 20.611], [3.74, 9.178, 20.989], [9.029, 9.221, 24.232], [9.029, 7.751, 22.847], [2.251, 3.519, 19.388], [0.555, 2.922, 17.431], [5.467, 1.08, 18.95], [0.28, 8.066, 24.668], [3.489, 5.057, 13.912], [3.694, 2.096, 18.736], [8.311, 8.076, 17.739], [7.271, 1.385, 23.13], [5.529, 9.218, 24.231], [8.954, 3.429, 19.053], [6.941, 4.346, 17.826], [5.523, -0.024, 22.649], [7.267, 5.262, 24.608], [7.276, 6.636, 23.135], [3.772, 0.01, 24.604], [2.017, 2.497, 22.851], [9.024, -0.024, 22.644], [2.012, 5.225, 22.653], [3.729, 5.979, 21.02], [2.394, 8.821, 18.703], [9.275, 6.536, 18.913], [5.179, 5.92, 18.662], [0.27, 5.258, 24.613], [2.027, 9.218, 24.236], [5.037, 3.432, 19.657], [9.018, 2.503, 22.842], [0.063, 5.084, 16.266], [3.749, 9.136, 17.95], [2.764, 7.581, 15.839], [5.996, 5.554, 17.38], [8.952, 3.416, 16.796], [10.288, 6.006, 13.929], [0.161, 3.988, 20.797], [6.927, 6.793, 17.243], [1.974, 0.772, 15.104], [5.116, 2.975, 14.627], [7.904, 9.045, 19.51], [9.17, 1.204, 15.817], [1.686, 8.609, 15.899], [7.267, 6.397, 20.98], [2.778, 2.553, 13.547], [3.476, 7.638, 14.434], [9.57, 5.85, 15.333], [1.004, -0.008, 17.064], [2.405, 6.156, 16.127], [7.805, 0.721, 16.294], [7.736, 9.787, 16.724], [6.732, 0.798, 15.118], [2.8, 1.028, 13.91], [3.509, -0.005, 17.305], [3.926, 8.024, 16.833], [3.744, 1.17, 20.873]]}, "notes_on_the_results": {"known_limit": "Where our DFT code holds a lanthanide's 4f shell in the core, it uses pslibrary's PAW files with an added f projector. That projector was set by agreement with VASP, so a repeat in VASP isn't wholly independent. "}, "run_times": ["melt and quench of 2 cells with the learned potential PET-MAD, 64 runs (170 atoms): 3,767 to 6,128 s each on 4 vCPUs (AMD EPYC).", "r²SCAN relaxation in our DFT code, 128 runs (170 atoms): 126 to 942 s each on 16 vCPUs (AMD EPYC, Intel Xeon).", "HSE06 single point in our DFT code, 4 runs (170 atoms): 458 to 932 s each on 16 vCPUs (AMD EPYC, Intel Xeon)."]}